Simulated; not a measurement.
{"formula": "Cs3NbSe4", "space_group": "Pnma", "property": "lattice thermal conductivity", "of": {"temperature_K": 300}, "method": {"name": "the phonons' Boltzmann equation with three-phonon, four-phonon and isotope scattering, and wave-like tunnelling between branches, on forces from r²SCAN+rVV10", "program": "The DFT code, phono3py 4.13 and FourPhonon 1.3, with our own scripts for the force constants", "known_error": "In our test of r²SCAN near 300 K on 7 crystals with such strongly damped phonons, it was typically a factor of 1.4 from the measured value, and mostly too low."}, "notes": ["The conductivity is a mean over directions, for the perfect lattice as it is at 0 K, whether or not that survives to this temperature.", "The force constants were fitted to the forces in 46 randomly displaced supercells, with Born charges found by perturbation theory with r²SCAN.", "The strongest bonds set the cubic forces' share, which says little of a loosely held atom.", "The carriers' medians are weighted by the heat that each mode carries, and that of the free path needn't be the product of the other two. These medians follow whichever modes still carry the heat, so more scattering can raise them.", "Branches are counted from the lowest at each wavevector.", "The phonons' mesh has 125 wavevectors, and a listed mode's share of the heat is that of all its equivalent wavevectors together. The modes nearest Γ also stand for the longer waves that the mesh misses, so their shares, and those of the lowest frequencies, depend on the mesh. The four-phonon rates are sampled at random, so the lifetime and share of a mode that is scattered mostly that way can be far off.", "Tunnelling between branches is in the conductivity, and is left out of the shares of the heat and of the medians.", "An element's sites are numbered in the order in which the structure lists them.", "Wavevectors q are in the reciprocal axes of the conventional cell.", "The remaining notes are on the crystal's structure and ground state.", "The gap in r²SCAN+rVV10 is typically 20 to 30% too narrow, by our tests."], "caution": "Some of these results are doubtful; see the notes after them.", "values": {"conductivity_W_per_m_K": 0.24, "conductivity_by_axis_W_per_m_K": {"a": 0.22, "b": 0.27, "c": 0.22}, "isotopically_pure_conductivity_W_per_m_K": 0.24, "conductivity_in_100_nm_grains_W_per_m_K": 0.23, "conductivity_by_axis_within_one_100_nm_grain_W_per_m_K": {"a": 0.21, "b": 0.26, "c": 0.21}, "frequency_below_which_heat_is_carried_in_100_nm_grains_cm-1": {"50%": 25, "90%": 71}, "percent_of_heat_by_the_lowest_three_branches_in_100_nm_grains": 45, "lattice_thermal_diffusivity_mm2_per_s": 0.23, "isochoric_heat_capacity_MJ_per_m3_K": 1.03, "heat_carriers": {"median_free_path_nm": 2.3, "median_speed_km_per_s": 0.88, "median_lifetime_ps": 2.9, "percent_of_heat_capacity_that_carries_half_the_heat": 1.5}, "frequency_below_which_heat_is_carried_cm-1": {"50%": 22, "90%": 68}, "percent_of_heat_by_frequency_cm-1": {"0 to 10": 19, "10 to 20": 28, "20 to 30": 14, "30 to 40": 10, "40 to 50": 8, "50 to 60": 7, "60 to 70": 5, "70 to 80": 4, "80 to 90": 3, "over 90": 3}, "percent_of_heat_by_branch": {"1": 9, "2": 25, "3": 16, "4": 3, "5": 4, "6": 1, "7 to 96": 41}, "modes_that_carry_the_most_heat": [{"branch": 2, "at": "q = (1/5, 0, 0)", "equivalent_wavevectors": 2, "frequency_cm-1": 8, "speed_km_per_s": 1.2, "lifetime_ps": 46, "percent_of_heat": 7.1}, {"branch": 2, "at": "q = (0, 0, 1/5)", "equivalent_wavevectors": 2, "frequency_cm-1": 8, "speed_km_per_s": 1.2, "lifetime_ps": 45, "percent_of_heat": 6.8}, {"branch": 3, "at": "q = (0, 0, 1/5)", "equivalent_wavevectors": 2, "frequency_cm-1": 16, "speed_km_per_s": 2.4, "lifetime_ps": 9.5, "percent_of_heat": 5.5}, {"branch": 3, "at": "q = (0, 1/5, 0)", "equivalent_wavevectors": 2, "frequency_cm-1": 13, "speed_km_per_s": 2.1, "lifetime_ps": 9.2, "percent_of_heat": 3.6}, {"branch": 2, "at": "q = (1/5, 0, 1/5)", "equivalent_wavevectors": 4, "frequency_cm-1": 13, "speed_km_per_s": 1.4, "lifetime_ps": 7.8, "percent_of_heat": 2.5}, {"branch": 2, "at": "q = (0, 1/5, 0)", "equivalent_wavevectors": 2, "frequency_cm-1": 7, "speed_km_per_s": 1.3, "lifetime_ps": 14, "percent_of_heat": 1.9}, {"branch": 2, "at": "q = (0, 1/5, 1/5)", "equivalent_wavevectors": 4, "frequency_cm-1": 11, "speed_km_per_s": 1.2, "lifetime_ps": 6.3, "percent_of_heat": 1.5}, {"branch": 2, "at": "q = (1/5, 1/5, 0)", "equivalent_wavevectors": 4, "frequency_cm-1": 10, "speed_km_per_s": 1.2, "lifetime_ps": 6.1, "percent_of_heat": 1.4}], "heat_capacity_weighted_anharmonic_linewidth_percent_of_frequency": 6.6, "that_linewidth_without_four_phonon_scattering_percent": 4.3, "cubic_forces_at_classical_thermal_displacements_percent_of_harmonic": 21, "four_phonon_percent_of_heat_carrying_phonons_scattering": 23, "tunnelling_percent_of_conductivity": 57}, "structure": {"cell": {"a": 10.241, "b": 11.822, "c": 10.249}, "sites": [["Cs", "4c", 0.1449, 0.25, 0.093], ["Cs", "8d", 0.0462, 0.5398, 0.2935], ["Nb", "4c", 0.2205, 0.25, 0.5203], ["Se", "4c", 0.0029, 0.25, 0.4303], ["Se", "4c", 0.2058, 0.25, 0.7536], ["Se", "8d", 0.1672, 0.5817, 0.9532]], "relaxed_in": "r²SCAN+rVV10", "starting_structure": "a measured one from the Crystallography Open Database"}, "ground_state": {"method": "r²SCAN+rVV10", "program": "dft", "energy_above_hull_meV_per_atom": 0, "magnetic_order": "none"}, "notes_on_the_results": {"notes": ["The conductivity would be 24% higher without four-phonon scattering, and unchanged in the relaxation-time approximation.", "Our own correction for the longest sound waves, which phono3py's mesh samples poorly, gives 7% of the conductivity.", "The grains' walls are taken to scatter every phonon. The conductivity in grains includes 0.13 W/(m K) of tunnelling, which was calculated again with the walls' scattering added to the modes' widths. The values by axis within one grain include tunnelling.", "Tunnelling isn't calculated again for the mean values without four-phonon scattering and with one isotope of each element, but is held at 0.13 W/(m K).", "By the fitted force constants, the lowest optical mode at Γ is 18 cm⁻¹, moving the atoms mostly along b, with 65% of its kinetic energy on Cs (51% on Cs1 and 14% on Cs2) and 29% on Se (26% on Se3); and the lowest mode of the waves that double the cell, at q = (1/2, 0, 0), is 14 cm⁻¹, moving the atoms mostly along b, with 49% of its kinetic energy on Cs (27% on Cs1 and 22% on Cs2) and 41% on Se (32% on Se3). Under 40 cm⁻¹ the fit can be off by tens of cm⁻¹, and can hide a weak instability. A mode can be low because its atoms are heavy, so these shares needn't show which atom is held most loosely.", "At 300 K its phonons are strongly damped. Heat then also shifts their frequencies, which is left out, and can change the value by a third or more.", "A separate calculation of its harmonic spectrum, by frozen waves, found no imaginary mode at its own wavevectors.", "The remaining notes are on the crystal's structure and ground state.", "Learned potentials relaxed some other structures of this formula and put them higher, and DFT didn't calculate them, so one may still be lower."]}, "run_times": {"this_property": ["Drawing of randomly displaced supercells: 2 s on 4 vCPUs (Intel Xeon).", "r²SCAN+rVV10 single point, 50 runs: from 13 s (96 atoms, 2 k-points) to 3.0 min (160 atoms, 4 k-points) on 16 vCPUs, summing to 55 min.", "r²SCAN DFPT permittivity and Born charges with their ground state (32 atoms, 3×3×3 k-mesh, further k-points of its own for the field's response): 53 s on 16 vCPUs (AMD EPYC).", "phono3py and FourPhonon, phonon Boltzmann transport with three-phonon scattering and randomly sampled four-phonon processes, after a fit of force constants to given forces (32 atoms, 125 three-phonon q-points): 4.0 min on 16 vCPUs (AMD EPYC).", "Together these used 16 vCPU-hours."]}}